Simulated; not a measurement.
{"formula": "C20H20I2N8", "space_group": "P-1", "property": "Bader charges", "method": {"name": "r²SCAN+rVV10, with Bader's analysis of an all-electron density by linearised augmented plane waves (LAPW), on the structure that was relaxed by PAW", "program": "dft", "known_error": "We give no figure for the error by LAPW, which is used since the crystal has a C–C bond under 1.3 Å. How the electrons of a short C–C bond, triple or double, are divided between its two carbons is sensitive to the method and the basis, so those carbons' own charges are less sure than an element's mean."}, "notes": ["Sites are numbered by element in the order of the structure's list, and are given only where an element's atoms differ by 0.05 e or more.", "A Bader charge is not an oxidation state: in a salt it's usually smaller, and in an alloy it also counts how the atoms share the space.", "Our own script averages the atoms' charges, and gives any maximum of the density on a bond between two like atoms of a non-metal or metalloid to those atoms.", "The values leave out spin–orbit coupling.", "The remaining notes are on the crystal's structure and ground state.", "In a crystal of molecules, the gap in r²SCAN+rVV10 was typically 35 to 45% narrower than by G₀W₀ in our tests."], "structure": {"cell": {"a": 5.624, "b": 6.144, "c": 16.104, "alpha": 97.1, "beta": 89.76, "gamma": 102.57}, "sites": [["C", "2i", 0.0245, 0.0823, 0.0821], ["C", "2i", 0.0513, 0.167, 0.1734], ["C", "2i", 0.1089, 0.5178, 0.652], ["C", "2i", 0.1226, 0.5955, 0.3801], ["C", "2i", 0.1184, 0.8359, 0.9728], ["C", "2i", 0.1646, 0.2937, 0.4442], ["C", "2i", 0.1898, 0.7346, 0.6293], ["C", "2i", 0.2489, 0.4223, 0.7038], ["C", "2i", 0.2503, 0.6551, 0.9433], ["C", "2i", 0.3694, 0.343, 0.7496], ["H", "2i", 0.0058, 0.9722, 0.7896], ["H", "2i", 0.0567, 0.7086, 0.8091], ["H", "2i", 0.1276, 0.5078, 0.91], ["H", "2i", 0.1974, 0.7667, 0.3676], ["H", "2i", 0.2416, 0.2436, 0.1908], ["H", "2i", 0.2189, 0.0641, 0.5185], ["H", "2i", 0.3689, 0.8336, 0.65], ["H", "2i", 0.3352, 0.6039, 0.9961], ["H", "2i", 0.3923, 0.7138, 0.8995], ["H", "2i", 0.4556, 0.3028, 0.5188], ["N", "2i", 0.0584, 0.8282, 0.5824], ["N", "2i", 0.1401, 0.9205, 0.0536], ["N", "2i", 0.2576, 0.5051, 0.4268], ["N", "2i", 0.3032, 0.1991, 0.4897], ["I", "2i", 0.4273, 0.7744, 0.1716]], "relaxed_in": "r²SCAN+rVV10", "starting_structure": "a measured one from the Crystallography Open Database"}, "values": {"mean_charges_e": {"C": 0.35, "H": 0.12, "N": -1.28, "I": 0.42}, "charges_of_unlike_sites_e": {"C1": 0.55, "C2": 0.01, "C3": 0.07, "C4": 0.63, "C5": 0.56, "C6": 1.57, "C7": 0.64, "C8": -0.43, "C9": 0.02, "C10": -0.17, "H1": 0.03, "H2": 0.03, "H3": 0.03, "H4": 0.06, "H5": 0.02, "H6": 0.48, "H7": 0.06, "H8": 0.02, "H9": 0.02, "H10": 0.49}, "mean_basin_volumes_Å3": {"C": 10.2, "H": 6.0, "N": 15.7, "I": 41.3}}, "ground_state": {"method": "r²SCAN+rVV10", "program": "dft", "energy_above_hull_meV_per_atom": 294, "magnetic_order": "none"}, "run_times": {"this_property": ["r²SCAN+rVV10 all-electron LAPW single point with Bader charges (50 atoms, 84 k-points): 9.2 min on 16 vCPUs (Intel Xeon)."]}}